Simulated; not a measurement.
{"formula": "Y2Rh3AuGe4", "space_group": "P-4m2", "property": "magnetic ground state among collinear orders", "method": {"name": "r²SCAN", "program": "dft", "known_error": "On metals with no moment on V to Ni or in an f shell in our tests, it told rightly whether a magnet has a net moment or is an antiferromagnet in 4 of 7, gave moments to 7 of 18 that have no magnetic order, and made weak magnets' moments several times too large. Its competing phases and elements may have used any of our builds. Put on one zero, their energies agreed within 0.13 meV per atom in nine of ten, but about one magnetic run in fifty ended in another state."}, "notes": ["The moments are spins alone, and a site's is that within a sphere whose radius is about 0.4 of its atom's shortest bond.", "A label such as Rh1 counts that element's sites, in the structure's order.", "The values leave out spin–orbit coupling.", "This is the lowest state found from five collinear starts."], "caution": "Some of these results are doubtful; see the notes after them.", "structure": {"cell": {"a": 4.214, "c": 10.161}, "sites": [["Y", "2g", 0, 0.5, 0.26], ["Rh", "1a", 0, 0, 0], ["Rh", "2g", 0, 0.5, 0.6233], ["Au", "1b", 0.5, 0.5, 0], ["Ge", "1c", 0.5, 0.5, 0.5], ["Ge", "1d", 0, 0, 0.5], ["Ge", "2g", 0, 0.5, 0.8573]], "relaxed_in": "r²SCAN", "starting_structure": "a calculated one from the Alexandria database"}, "values": {"magnetic_order": "ferromagnetic", "kind_of_order_is_decided_in_this_method": false, "net_moment_μB_per_formula_unit": 0.17, "magnetisation_T": 0.011, "site_moments_μB": {"Rh1": 0.12}, "spin_polarisation_at_fermi_level_percent": -4}, "ground_state": {"method": "r²SCAN", "program": "dft", "energy_above_hull_meV_per_atom": 82}, "notes_on_the_results": {"notes": ["Its moments are too faint for the states to be ranked, so the kind of order isn't decided.", "The polarisation is averaged over about 0.1 eV, and is negative since it favours the minority spin.", "DFT often gives a metal weak moments that the real one lacks, so this one's may not be real."]}}